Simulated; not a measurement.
{"film": "amorphous InGaZnO₄ of low density (5.53 g/cm³)", "defect": "a proton", "series": "Protons in whole cells of amorphous In–Ga–Zn oxides, from film to film", "method": "Plane-wave PAW DFT in our DFT code, at the one k-point (¼, ¼, ¼) and at the film's own fixed lattice. r²SCAN found the structures, with the middle of a smooth cutoff at 330 eV in the searches and then at 540 eV. HSE06, DD-PBE0 and HISS are single points at those structures, at 510 eV. DD-PBE0 has 1/ε∞ = 0.292 of exact exchange, by the film's calculated ε∞, and HISS is a double range-separated hybrid. An even number of electrons was relaxed without spin, and then tested for a lower magnetic state in r²SCAN, but not in the hybrids. \"HSE06, relaxed\" has each structure converged again in HSE06. The search alone was at the k-point (½, ½, ½). A site is named by the metals about its O in the perfect film. The proton was relaxed from three starts on every O, and from more on the lower ones, with no anneal of the film. The hydride was relaxed in holes throughout the cell, and again about the lowest. A minimum or a hop wasn't kept if its atoms that move over 0.5 Å are 20 or more, and form a chain across the cell, and so join their own images. A glass can relax for good when it's disturbed. So at low or limiting minima the defect was undone and the film relaxed, and any gain of over 0.05 eV was added back there, and at each minimum that is nearer to that film than to the first. That test can miss a gain, so a low site may still owe some of its depth to one. It can also find a gain that a form hadn't taken, which puts that form too high. At −1, H was also searched throughout the cell as a hydroxyl beside two electrons that metals trap, mostly by drawing two metals together as the O between them made way. That search was at (¼, ¼, ¼), and passed over any form whose undoing left the glass itself lower. Each such form has its own correction for images. It had no hops, so how fast it arises is unknown. The table's energies are r²SCAN single points at 540 eV on the search's structures. An O's lowest minimum may also be one that the search for hops came upon, and the low sites were searched hardest. The cell's lowest were relaxed again at 540 eV. A linear fit of ours, of the hybrids' energies to interatomic distances, then picked any further minima of charge +1 that a hybrid might put under the lowest, and up to three of those were converged too. One was passed over if it lay in another relaxed film, or if its own or a neighbour's undoing showed a gain in r²SCAN, or by that fit one of over half its depth in a hybrid. No value is the fit's. A formation energy has the Fermi level at the same method's conduction edge, with the atoms at rest, counts O from ½O₂ and H from ½H₂, and has Kumagai and Oba's correction for a charge's images, as the mean over the cell's converged structures at that charge. The level is the Fermi level at which the lowest forms that were found at the two charges tie, wherever they lie in the cell. It's counted from that edge, so one in the gap is negative. Lengths, charges and harmonic wavenumbers are r²SCAN's. In, Ga and Zn count as bonded to O within 2.65, 2.35 and 2.5 Å, and to H within 2.45, 2.2 and 2.25. A bond to O is broken or made if it passes that by 0.15 Å on both sides.", "film's_making": "The film is modelled by 8 cubic, periodic and stoichiometric cells of 168 atoms, with no surface and no hydrogen of their own. A learned potential cooled each from a melt, at 10 K/ps from 1,900 to 700 K, in a swollen box that it then released, which left it less dense, with wider voids. r²SCAN relaxed the cells to zero pressure, though a cube keeps a shear stress of about 1 GPa, and aged them: it put a vacancy (neutral, and +2) or a proton at each O, or a hydride beside each metal atom, relaxed, undid that and relaxed again, and kept any form that was over 0.04 eV lower with no O–O or metal–metal bond. A wider search can still find lower ones. A sputtered or ALD film isn't made so, and its structure may differ.", "known_errors": "In six cells of different compositions, r²SCAN's search for the proton went on with more starts at every O and about 70% more hops, which lowered the lowest site in one, by 0.06 eV. An anneal by a learned potential, of 32 ps at up to 900 K, then led to a deeper site in two, by 0.12 and 0.18 eV (9 and 15% of the long-range barrier), or in all six, by up to 0.5, if changes that span the cell count. None of those cells was of lowered density. Some of a site's depth in a hybrid may be a gain of the film's that r²SCAN lacks. The remaining tests were of defects at single sites in such films. Forms in five compositions were relaxed again in cells eight times as large, in r²SCAN at the lower cutoff and with no new search. Some bare vacancies then gave their electrons to the band, and fell by 0.4 to 1.5 eV (30% of r²SCAN's gap or more), so the small cell can hold forms that a film wouldn't. They were all three neutral ones whose filled level lay within 0.3 eV of the conduction edge, three of 13 from there to 0.7, and seven of nine at +1 within 0.6, but none of 13 deeper forms. With electrons kept at the defect, 39 levels moved by 0.05 eV (root mean square; 4% of that gap), and 81 formation energies by 0.06, but 20 others, in which more than five atoms move over 0.5 Å, by 0.18 (15%). At the same structures, 16 r²SCAN levels differed in VASP by 0.04 eV, and 40 formation energies by 0.07 (root mean squares; 3 and 5% of the gap). From each method's conduction edge, 29 levels lay on average 0.57 eV higher in r²SCAN than in the RPA with G₀W₀'s edge, and 0.40 higher in HSE06 (19 and 14% of G₀W₀'s gap). DD-PBE0's and HISS's differed from the RPA's by 2 and 5% of it (root mean squares), though their gaps are 17% wider. Those tests were made before the hydroxyl was searched at −1. With about twice the starts its energy stayed within 0.05 eV at 17 of 24 sites, fell at six, by up to 0.3 eV (about 25% of r²SCAN's gap), and rose at one, by 0.4. A site then also starts from the whole cell's other minima, which lowered about one in eight, by a median of 0.3 eV and up to 1.2. Others may be missed by as much. In cells eight times as large, 20 forms with two electrons trapped beside one H were relaxed again too. Five of the nine whose filled level lay over r²SCAN's conduction edge or within 0.3 eV of it gave them to the band, but none of 11 deeper ones. With their electrons kept, their levels moved by 0.05 eV (root mean square; 3% of r²SCAN's gap). With the hydroxyl, 13 r²SCAN levels differed in VASP by 0.02 eV (2% of the gap), and 11 lay on average 0.57 eV over the RPA's, HSE06's 0.36 over, DD-PBE0's 0.04 under and HISS's 0.06 over (19, 12, 1 and 2% of G₀W₀'s gap). The correction for images puts its whole charge at the H, which by a model of two point charges lowers its level by about 0.02 eV.", "lab_check": "We found no measured thermodynamic level or formation energy of this defect in an amorphous film, so those and their trends with composition are unchecked. r²SCAN and HSE06 make H a shallow donor in crystalline ZnO, In₂O₃ and β-Ga₂O₃, as H or muonium is observed to be, while DD-PBE0 and HISS put its (+1/−1) level 0.3 eV under β-Ga₂O₃'s conduction edge. In dense amorphous InGaZnO₄ each method makes the lowest H⁺ stabler than the lowest H⁻ up to the conduction edge, in all eight cells, and in HSE06 no neutral atom was stable at any of 58 sites, as measured carriers and muons imply. A hydroxyl beside two trapped electrons, which was searched after that check, is stabler than the cell's lowest H⁺ at the edge in one of them in DD-PBE0 and HISS, and in none in r²SCAN or HSE06. With no bar set, H⁻'s filled level there (at the 50 or so sites where it stood out from the valence band) was on average 27% shallower in HSE06 than a measured state that grows with H but may be OH's, and 3 to 6% deeper in HISS and DD-PBE0. Five of hydrogen's harmonic wavenumbers in crystalline ZnO and In₂O₃ were 5.3% from measured ones in r²SCAN (root mean square, with the stretches' anharmonicity taken out), which just misses our bar of 5%. HSE06's gap of amorphous InGaZnO₄ is 21% under measured ones, and DD-PBE0's and HISS's are 8 to 9% over.", "cell": {"name": "cell 2", "atoms": "In24 Ga24 Zn24 O96", "side_Å": 12.94, "film's_density_g/cm³": 5.53, "defects_per_cm³": "5e+20"}, "table_in_r²SCAN": {"columns": "the O and its metals; and at its lowest minimum, H's distances to that O and to the next in Å, the furthest move of an atom of the film in Å, and the energy. Energies are in eV, over the table's lowest.", "rows": ["72 In2Zn2 0.976 1.86 1.2 0.81", "73 InGa2Zn 0.987 2.00 1.8 1.01", "74 InZn3 0.999 1.61 0.8 0.80", "75 In4 1.008 1.59 0.7 1.31", "76 InGa2Zn 1.000 1.69 0.6 0.57", "77 InGaZn2 0.995 1.73 1.7 0.85", "78 In2Zn2 0.974 1.95 1.0 1.17", "79 In2Ga 0.988 1.87 0.5 1.27", "80 InGa2Zn 0.988 1.90 0.5 1.07", "81 In2Ga 0.990 1.64 1.0 0.58", "82 InZn2 0.979 1.96 1.9 0.60", "83 In2Zn2 0.998 1.68 0.8 0.46", "84 InGaZn 0.974 2.33 0.5 0.64", "85 InGaZn2 0.972 2.51 0.6 0.62", "86 Ga2Zn2 1.020 1.62 1.2 1.00", "87 In2Ga 0.977 2.41 0.3 0.66", "88 InGaZn2 0.977 2.15 1.6 0.68", "89 In4 0.994 1.70 0.8 0.65", "90 GaZn2 0.977 2.21 0.2 0.64", "91 In2GaZn 0.985 2.04 0.7 1.58", "92 InGaZn2 1.056 1.47 0.7 1.15", "93 In2Ga 0.969 2.42 0.3 0.80", "94 InGaZn2 1.008 1.66 0.7 0.94", "95 In2GaZn 0.974 2.25 0.5 1.50", "96 InZn2 0.978 1.80 0.6 0.68", "97 In2Ga 0.982 2.19 0.3 0.97", "98 GaZn2 0.968 2.49 0.6 0.30", "99 Ga2Zn 0.981 2.08 0.4 1.50", "100 In2Zn 0.974 2.13 0.7 0.76", "101 Ga2Zn 0.977 2.32 0.3 0.55", "102 Ga2Zn 0.981 2.33 0.2 1.55", "103 InGaZn 0.994 1.74 0.6 0.72", "104 InGaZn 0.994 1.74 1.8 0.34", "105 InGaZn 0.975 2.16 0.9 0.46", "106 InGaZn 1.002 1.73 0.3 1.29", "107 InGaZn 0.976 2.55 0.7 0.92", "108 In2Zn 0.986 1.89 0.2 0.65", "109 In2Zn 0.994 1.84 0.7 0.78", "110 In2GaZn 0.974 2.18 0.9 1.18", "111 InGa2Zn 0.983 2.22 0.6 1.45", "112 In2Ga 0.979 2.00 0.7 1.00", "113 In2GaZn 0.981 2.30 0.5 0.88", "114 InGaZn 0.971 2.65 0.3 1.47", "115 InGaZn 1.041 1.55 0.7 1.37", "116 In2GaZn 0.977 2.58 0.7 1.38", "117 InGaZn2 1.020 1.57 1.1 0.91", "118 In3Zn 0.992 1.78 0.5 0.93", "119 In3Zn 0.972 2.02 1.1 0.90", "120 GaZn2 0.973 2.26 0.2 1.03", "121 InGaZn 0.988 1.78 0.9 0.00", "122 In3Ga 0.975 2.28 0.6 0.70", "123 InGaZn 0.981 2.12 0.5 0.97", "124 In2Zn 1.012 1.69 1.9 0.96", "125 In2GaZn 0.975 2.19 0.4 1.36", "127 In2Ga2 0.971 2.30 1.8 0.46", "128 Ga2Zn2 1.012 1.73 1.0 1.12", "129 Ga2Zn 0.978 2.41 0.3 1.21", "130 InGaZn2 1.028 1.57 0.7 1.24", "131 In2GaZn 1.015 1.58 0.8 0.32", "132 In2Ga 0.991 1.91 0.5 0.55", "133 In2Ga 1.047 1.50 0.8 0.46", "134 In2GaZn 1.006 1.73 0.5 1.75", "135 In2Zn2 1.005 1.65 0.9 1.28", "136 InGa2 0.998 1.87 0.5 0.86", "137 In2Ga 0.975 2.31 0.3 0.58", "138 Ga2Zn 0.988 1.91 0.6 1.08", "139 GaZn2 0.992 1.90 0.7 0.77", "140 InGaZn2 0.978 1.99 1.5 0.80", "141 Ga2Zn 0.983 2.13 0.4 1.39", "142 In2Zn2 0.986 1.85 1.0 1.43", "143 In3Zn 0.989 1.82 1.1 0.78", "144 InGaZn2 0.989 1.94 0.4 0.74", "145 In2Ga 0.977 2.34 0.6 0.88", "146 InGa2Zn 1.008 1.60 0.5 0.57", "147 Ga2Zn2 0.968 2.33 0.8 1.14", "148 Ga2Zn 0.967 2.46 0.3 0.30", "149 InGaZn2 0.991 1.77 1.4 0.69", "150 In2Ga 0.979 2.15 0.6 0.78", "151 Ga2Zn 0.977 2.43 0.3 1.21", "152 In2Ga2 1.010 1.62 0.6 0.91", "153 InGa2Zn 0.981 2.10 0.7 1.01", "154 GaZn3 0.980 2.10 0.7 1.22", "155 In2Zn2 0.978 1.94 1.1 1.18", "156 InGa2 0.973 2.51 0.5 1.56", "157 InGaZn 1.013 1.56 0.3 1.16", "158 InGaZn 0.984 1.89 1.0 1.18", "159 InGaZn 1.022 1.51 0.7 0.73", "160 InGa2 0.977 2.13 0.6 1.44", "161 In2GaZn 1.034 1.56 0.7 1.49", "162 InGa2 0.993 1.73 1.8 0.88", "163 InGa2 0.968 2.39 0.2 1.19", "164 Ga2Zn 1.000 1.63 0.7 0.76", "165 In3 1.016 1.62 0.3 0.25", "166 In3Ga 1.040 1.51 0.7 0.85", "167 In3Zn 0.982 1.98 0.3 1.18"], "mean_eV": 0.93, "standard_deviation_eV": 0.35, "mean_by_metals_eV": {"GaZn2": "0.69 at 4 sites", "In2Ga": "0.78 at 11 sites", "In2Zn": "0.79 at 4 sites", "InGaZn2": "0.86 at 10 sites", "InGaZn": "0.87 at 13 sites", "InGa2Zn": "0.95 at 6 sites", "In3Zn": "0.95 at 4 sites", "In2Zn2": "1.05 at 6 sites", "Ga2Zn": "1.06 at 9 sites", "Ga2Zn2": "1.09 at 3 sites", "InGa2": "1.18 at 5 sites", "In2GaZn": "1.27 at 9 sites"}}, "O_on_which_no_minimum_was_kept": {"In2Ga2": 1}, "cell's_gap_eV": {"r²SCAN": 1.25, "HSE06": 2.41, "DD-PBE0": 3.51, "HISS": 3.3, "HSE06, relaxed": 2.49}, "lowest_at_charge_+1": [{"site": "O 121 (InGaZn)", "its_metals_in_the_perfect_film_(and_how_many_O_each_has)": "Ga at 1.82 Å (4 O), Zn at 1.99 Å (4 O), In at 2.10 Å (5 O)", "hydrogen_is": "a hydroxyl", "hydrogen": [{"nearest_O_Å": 0.988, "next_O_Å": 1.78, "between_those_O_Å": 2.69, "nearest_O's_metals": "Ga at 1.88 Å (4 O), In at 2.18 Å (5 O)", "Bader_charge_e": 0.63}], "H's_wavenumbers_cm⁻¹": [3296, 1137, 740], "film's_change": {"furthest_move": "Zn by 0.94 Å", "move_over_0.5_Å": "1 Zn", "bonds_broken": "1 Zn–O", "bonds_made": "1 Zn–O"}, "atoms_within_3.5_Å_xyz": "H 0.00 0.00 0.00; O 0.48 0.42 -0.75; O -1.01 0.15 1.46; Ga 0.53 2.25 -0.32; In 0.96 -0.62 -2.60; In -2.51 1.35 0.51; O 1.25 2.36 1.38; O -1.20 2.82 -0.39; O 2.24 -1.88 -1.35; In -0.18 1.65 2.77; In -0.80 -1.40 2.86; Zn 3.19 -0.82 0.06; O 1.18 -2.07 2.32; O -2.18 -2.46 -0.71; O -3.11 0.39 -1.32; O 2.98 -0.07 1.83", "formation_energy_eV": {"r²SCAN": -1.22, "HSE06": -1.01, "DD-PBE0": -0.56, "HISS": -0.65, "HSE06, relaxed": -0.98}}, {"site": "O 121 (InGaZn)", "its_metals_in_the_perfect_film_(and_how_many_O_each_has)": "Ga at 1.82 Å (4 O), Zn at 1.99 Å (4 O), In at 2.10 Å (5 O)", "hydrogen_is": "a hydroxyl", "hydrogen": [{"nearest_O_Å": 0.988, "next_O_Å": 1.78, "between_those_O_Å": 2.69, "nearest_O's_metals": "Ga at 1.88 Å (4 O), In at 2.17 Å (5 O)", "Bader_charge_e": 0.63}], "H's_wavenumbers_cm⁻¹": [3285, 1144, 745], "film's_change": {"furthest_move": "Zn by 0.92 Å", "move_over_0.5_Å": "2 Zn", "bonds_broken": "2 Zn–O", "bonds_made": "2 Zn–O"}, "atoms_within_3.5_Å_xyz": "H 0.00 0.00 0.00; O 0.48 0.42 -0.75; O -1.00 0.13 1.47; Ga 0.53 2.25 -0.31; In 0.96 -0.64 -2.58; In -2.51 1.34 0.53; O 1.26 2.36 1.39; O -1.20 2.82 -0.37; In -0.17 1.63 2.77; O 2.25 -1.88 -1.32; In -0.78 -1.42 2.85; Zn 3.19 -0.82 0.08; O 1.21 -2.08 2.32; O -2.17 -2.47 -0.69; O -3.10 0.38 -1.30", "formation_energy_eV": {"r²SCAN": -1.2, "HSE06": -0.99, "DD-PBE0": -0.53, "HISS": -0.62, "HSE06, relaxed": -0.95}}, {"site": "O 121 (InGaZn)", "its_metals_in_the_perfect_film_(and_how_many_O_each_has)": "Ga at 1.82 Å (4 O), Zn at 1.99 Å (4 O), In at 2.10 Å (5 O)", "hydrogen_is": "a hydroxyl", "hydrogen": [{"nearest_O_Å": 0.99, "next_O_Å": 1.73, "between_those_O_Å": 2.64, "nearest_O's_metals": "Ga at 1.88 Å (4 O), In at 2.17 Å (5 O)", "Bader_charge_e": 0.63}], "H's_wavenumbers_cm⁻¹": [3244, 1159, 765], "film's_change": {"furthest_move": "In by 1.70 Å", "move_over_0.5_Å": "1 In, 1 Zn and 3 O", "bonds_broken": "2 In–O and 1 Zn–O", "bonds_made": "1 In–O and 1 Zn–O"}, "atoms_within_3.5_Å_xyz": "H 0.00 0.00 0.00; O 0.51 0.41 -0.75; O -0.97 0.11 1.42; Ga 0.54 2.23 -0.29; In 0.97 -0.65 -2.58; In -2.53 1.30 0.56; O 1.26 2.32 1.42; O -1.20 2.78 -0.32; In -0.62 -1.49 2.69; In -0.18 1.59 2.78; O 2.23 -1.96 -1.32; Zn 3.16 -0.90 0.08; O -3.12 0.31 -1.26; O 1.38 -2.12 2.26; O -2.25 -2.54 -0.68; O 2.98 -0.15 1.82", "formation_energy_eV": {"r²SCAN": -1.05, "HSE06": -0.78, "DD-PBE0": -0.28, "HISS": -0.27, "HSE06, relaxed": -0.75}}], "lowest_H⁻_at_charge_−1,_from_150_starts": [{"hydrogen_is": "H on metal", "hydrogen": [{"nearest_O_Å": 2.547, "its_metals": "Zn at 1.56 Å (2 O), Zn at 1.81 Å (4 O)", "Bader_charge_e": -0.39}], "H's_wavenumbers_cm⁻¹": [1750, 946, 593], "film's_change": {"furthest_move": "O by 0.80 Å", "move_over_0.5_Å": "1 O and 1 In", "bonds_broken": "1 In–O and 1 Zn–O", "bonds_made": "1 In–O"}, "atoms_within_3.5_Å_xyz": "H 0.00 0.00 0.00; Zn 1.04 -0.77 0.87; Zn -0.66 1.62 0.46; O 1.36 1.95 0.90; O -2.45 0.68 0.33; O 0.37 -1.98 -1.85; O -1.48 -1.99 1.27; Ga -2.75 0.23 -1.41; Ga -2.56 -0.51 1.69; O -1.42 0.55 -2.76; O 2.48 -1.91 0.44; In -1.09 -2.94 -0.56; O -0.81 2.96 -0.96; O 1.56 1.54 -2.37; O -2.41 -1.60 -1.55; O 1.21 -1.42 2.71; Zn 2.47 2.07 -0.78; Ga -0.51 -1.00 -3.18; O -1.52 0.15 3.09", "formation_energy_eV": {"r²SCAN": 0.84, "HSE06": 0.75, "DD-PBE0": 0.29, "HISS": 0.41, "HSE06, relaxed": 0.72}}, {"hydrogen_is": "H on metal", "hydrogen": [{"nearest_O_Å": 2.568, "its_metals": "Zn at 1.68 Å (4 O), In at 2.07 Å (5 O)", "Bader_charge_e": -0.49}], "H's_wavenumbers_cm⁻¹": [1464, 836, 650], "film's_change": {"furthest_move": "O by 0.43 Å", "bonds_made": "1 In–O"}, "atoms_within_3.5_Å_xyz": "H 0.00 0.00 0.00; Zn 0.63 0.04 -1.56; In 0.33 0.98 1.79; Zn -1.77 -1.47 0.62; O -0.06 1.93 -1.69; O -1.06 -0.54 2.29; In -1.96 1.74 -0.76; O 1.71 -0.67 2.03; O -1.62 -1.81 -1.31; O -0.95 2.46 0.95; O 1.84 2.16 0.72; O 1.31 -1.80 -1.99; O -3.08 0.06 -0.18; O -0.24 -3.02 1.00; O 2.80 0.54 -1.51; Ga 0.93 3.08 -0.65", "formation_energy_eV": {"r²SCAN": 0.87, "HSE06": 0.74, "DD-PBE0": 0.28, "HISS": 0.43, "HSE06, relaxed": 0.7}}], "level_(+1/−1)_with_H⁻_alone_at_−1,_from_the_conduction_edge_eV": {"r²SCAN": 1.03, "HSE06": 0.88, "DD-PBE0": 0.42, "HISS": 0.53, "HSE06, relaxed": 0.84}, "methods_agree_on_its_sign": true, "lowest_hydroxyls_beside_two_trapped_electrons_at_charge_−1,_from_393_starts": [{"hydrogen_is": "a hydroxyl", "hydrogen": [{"nearest_O_Å": 0.974, "next_O_Å": 1.92, "between_those_O_Å": 2.67, "nearest_O's_metals": "Ga at 1.84 Å (4 O), Zn at 1.97 Å (4 O)", "Bader_charge_e": 0.62}], "trapped_electrons": {"of_the_highest_filled_level": "In with 3 O has 23% (and gains 0.76 e), Zn with 3 O has 15% (and gains 0.29 e)", "closest_of_those_metals": "In–Zn at 2.59 Å, against 4.47 in the perfect film"}, "H's_wavenumbers_cm⁻¹": [3573, 1030, 643], "film's_change": {"furthest_move": "In by 2.29 Å", "move_over_0.5_Å": "1 In, 1 Zn and 1 O", "bonds_broken": "3 In–O and 2 Zn–O", "bonds_made": "1 In–O and 1 Zn–O"}, "atoms_within_3.5_Å_xyz": "H 0.00 0.00 0.00; O -0.22 -0.62 0.71; O 1.56 0.20 -1.09; Ga 1.36 -1.19 1.44; Zn -2.04 -1.25 0.31; O -2.05 -0.16 -1.27; Ga 1.70 -1.59 -1.47; Ga 2.62 1.40 -0.09; O 1.36 2.58 0.57; O 0.05 -2.22 -2.14; O 2.70 0.11 1.54; In 0.30 1.01 -2.96; O -0.59 1.24 2.83; O -0.77 2.45 -2.00; O 2.18 -2.42 0.20; Zn -1.62 -1.36 -2.68; Ga -2.38 1.04 2.33", "formation_energy_eV": {"r²SCAN": 0.35, "HSE06": 0.15, "DD-PBE0": -0.25, "HISS": -0.01, "HSE06, relaxed": 0.11}, "notes": ["Here, in r²SCAN, the highest filled level lies over the conduction edge or within 0.3 eV of it, so in a larger cell the band may take its electrons.", "The film doesn't go back once this form is undone, but in r²SCAN stays 1.01 eV over where it began, which could hide a gain of its own."]}, {"hydrogen_is": "a hydroxyl", "hydrogen": [{"nearest_O_Å": 0.974, "next_O_Å": 1.81, "between_those_O_Å": 2.71, "nearest_O's_metals": "Zn at 1.99 Å (4 O), Zn at 2.05 Å (4 O), In at 2.51 Å (4 O)", "Bader_charge_e": 0.59}], "trapped_electrons": {"of_the_highest_filled_level": "In with 4 O has 19% (and gains 0.62 e), In with 4 O has 14% (and gains 0.52 e)", "closest_of_those_metals": "In–In at 2.86 Å, against 3.75 in the perfect film"}, "H's_wavenumbers_cm⁻¹": [3535, 960, 793], "film's_change": {"furthest_move": "O by 2.13 Å", "move_over_0.5_Å": "2 O, 1 Zn and 1 In", "bonds_broken": "2 In–O", "bonds_made": "1 Zn–O"}, "atoms_within_3.5_Å_xyz": "H 0.00 0.00 0.00; O -0.26 -0.65 0.68; O 0.33 0.53 -1.70; O 2.31 0.01 0.89; Zn -1.95 -1.55 0.16; Zn -1.32 0.32 2.14; In 1.86 -1.75 -0.10; Ga -1.47 0.36 -2.23; Ga 1.00 2.27 -1.44; O -2.06 -1.37 -1.79; O -0.14 1.69 2.77; O -2.91 -0.44 1.38; O 0.17 3.27 -0.12", "formation_energy_eV": {"r²SCAN": 0.65, "HSE06": 0.36, "DD-PBE0": -0.07, "HISS": 0.15, "HSE06, relaxed": 0.33}}], "that_level_with_the_lower_of_H⁻_and_a_hydroxyl_beside_two_trapped_electrons_eV": {"r²SCAN": 0.78, "HSE06": 0.58, "DD-PBE0": 0.15, "HISS": 0.32, "HSE06, relaxed": 0.54}, "methods_agree_on_that_one's_sign": true, "note_on_it": "In r²SCAN it rests on a shallow trap, whose electrons the band may take in a larger cell.", "notes": ["The defect was undone at 49 minima of charge +1, and the film gained under 0.05 eV at each."], "run_times": ["rough r²SCAN relaxations of a search, in our DFT code, 177 runs (168 to 169 atoms): 124 to 3,601 s each on 4 vCPUs (AMD EPYC, Intel Xeon).", "r²SCAN single points at the search's sites, with the search for lower states, in our DFT code, 4 runs (169 atoms): 86 to 104 s each on one H200.", "r²SCAN relaxation and single point, in our DFT code, 6 runs (169 atoms): 12 to 18 s each on one H200.", "single points in HSE06, DD-PBE0, HISS, with the search for lower states, in our DFT code, 16 runs (168 to 169 atoms): 37 to 66 s each on one H200.", "HSE06 relaxation and single point, in our DFT code, 7 runs (168 to 169 atoms): 19 to 32 s each on one H200.", "r²SCAN relaxation and single point, in our DFT code, 4 runs (168 to 169 atoms): 222 to 705 s each on 8 vCPUs (AMD EPYC, Intel Xeon).", "rough r²SCAN relaxations of a search, in our DFT code (168 atoms): 52 s on 8 vCPUs (Intel Xeon).", "single points in r²SCAN, HSE06, DD-PBE0, HISS, with the search for lower states, in our DFT code (168 atoms): 119 s on one H200.", "single points in HSE06, with the search for lower states, in our DFT code (168 atoms): 36 s on one H200.", "the whole cell's rough r²SCAN force constants, by finite differences, in our DFT code, 14 runs (169 atoms): 120 to 165 s each on one H200.", "r²SCAN saddle search and single point, in our DFT code, 9 runs (169 atoms): 13 to 20 s each on one H200.", "HSE06 saddle search and single point, in our DFT code, 9 runs (169 atoms): 28 to 40 s each on one H200.", "HSE06 saddle search and single point, in our DFT code, 5 runs (169 atoms): 32 to 38 s each on one H100.", "r²SCAN saddle search and single point, in our DFT code (169 atoms): 16 s on one H100.", "single points in HSE06, DD-PBE0, HISS, with the search for lower states, in our DFT code, 7 runs (169 atoms): 39 to 73 s each on one H100.", "the molecule H₂ in each method, in our DFT code (2 atoms): 53 s on one H200.", "r²SCAN saddle search and single point, in our DFT code, 4 runs (169 atoms): 209 to 735 s each on 8 vCPUs (AMD EPYC, Intel Xeon).", "the whole cell's rough r²SCAN force constants, by finite differences, in our DFT code, 4 runs (169 atoms): 130 to 171 s each on one H100.", "r²SCAN force constants by finite differences, in our DFT code, 5 runs (169 atoms): 12 to 19 s each on one H200.", "r²SCAN force constants by finite differences, in our DFT code (169 atoms): 17 s on one H100.", "HSE06 relaxation and single point, in our DFT code, 2 runs (169 atoms): 23 to 24 s each on one H100.", "r²SCAN force constants by finite differences, in our DFT code, 2 runs (169 atoms): 506 to 2,124 s each on 8 vCPUs (AMD EPYC, Intel Xeon)."]}